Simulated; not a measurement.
{"formula": "CaAgAl3", "space_group": "Cmcm", "property": "electric field gradients and quadrupole couplings", "method": {"name": "r²SCAN", "program": "dft", "known_error": "In our tests on 74 crystals, 83 quadrupole couplings of various elements lay typically 10% from the measured ones, and within 25% four times in five, though small ones can be far off."}, "notes": ["The gradients are for atoms at rest. Vzz is the tensor's principal value of largest size. A coupling is the size of eQVzz/h, for the isotope's tabulated quadrupole moment Q (Stone, IAEA, INDC(NDS)-0833, 2021). A site's number counts its element's sites in the structure's order."], "caution": "Some of these results are doubtful; see the notes after them.", "values": {"sites": {"Ca": {"Vzz_1e21_V_per_m2": 1.57, "asymmetry": 0.03, "isotope": "43Ca", "quadrupole_coupling_size_MHz": 1.55, "highest_NQR_line_MHz": 0.332}, "Ag": {"Vzz_1e21_V_per_m2": -6.56, "asymmetry": 0.3}, "Al1": {"Vzz_1e21_V_per_m2": -1.4, "asymmetry": 0.09, "Vzz_axis": "along b (towards a neighbouring Ag)", "isotope": "27Al", "quadrupole_coupling_size_MHz": 4.97, "highest_NQR_line_MHz": 1.49}, "Al2": {"Vzz_1e21_V_per_m2": -0.94, "asymmetry": 0.04, "Vzz_axis": "along b", "isotope": "27Al", "quadrupole_coupling_size_MHz": 3.32, "highest_NQR_line_MHz": 0.994}}}, "structure": {"cell": {"a": 5.917, "b": 11.739, "c": 5.886}, "sites": [["Ca", "4c", 0, 0.2494, 0.25], ["Ag", "4c", 0, 0.6392, 0.25], ["Al", "4c", 0, 0.8579, 0.25], ["Al", "8e", 0.249, 0, 0]], "relaxed_in": "r²SCAN", "starting_structure": "a calculated one from the Open Quantum Materials Database"}, "ground_state": {"method": "r²SCAN", "program": "dft", "energy_above_hull_meV_per_atom": 3, "magnetic_order": "none"}, "notes_on_the_results": {"notes": ["By Löwdin's projections, Al1's p orbital along the axis of Vzz holds 0.92 electrons, and the two across it 0.80 each on average; Al2's p orbital along the axis of Vzz holds 0.87 electrons, and the two across it 0.73 each on average. These counts move charge from anions to cations, so they compare only between sites with like neighbours, and to about 0.03 electron. In our tests an imbalance of under 0.2 electron followed the gradient poorly.", "At Ca and Ag, a coarser mesh of k-points may change the gradient by up to a quarter, or by 0.04 × 10²¹ V/m² where it is small."]}, "run_times": {"this_property": ["r²SCAN single point with electric field gradients, 2 runs (10 atoms): 9 s (896 k-points) and 20 s (1,890 k-points) on 16 vCPUs (AMD EPYC).", "r²SCAN single point (10 atoms, 432 k-points): 23 s on 4 vCPUs (AMD EPYC).", "Together these used 9.3 vCPU-minutes."]}}